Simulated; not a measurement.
{"formula": "Rb3MnO4", "space_group": "C2", "property": "refractive index and optical absorption", "method": {"name": "r²SCAN+U by independent particles, moved to HSE06's gap, without excitons, local fields, phonons or spin–orbit coupling", "program": "dft", "known_error": "We have no test on magnets, and in our tests on 54 other crystals with direct gaps over 1.2 eV, it missed the refractive index measured below the gap by 3% on average."}, "notes": ["In a magnet one shift for all transitions is crude, and those within an ion's own shell, which colour many such crystals, are missing.", "The onsets share the error of HSE06's gap. In our tests on 44 magnetic insulators of 3d metals, HSE06 missed the measured gap, mostly an edge of absorption, by 0.7 eV on average, and was usually too wide.", "Coordinates of k are in the reciprocal axes of the conventional cell.", "The remaining notes are on the crystal's structure and ground state.", "In our tests on oxides, the gap in r²SCAN with a U missed measured ones by 0.5 eV on average, and was about as often too wide as too narrow.", "r²SCAN+U can choose the wrong magnetic order, or give one to a crystal that really has none."], "caution": "The crystal's structure or ground state is in some doubt; see the notes after the results.", "values": {"refractive_index_at_long_wavelengths": 1.72, "electronic_permittivity": 2.97, "refractive_index_at_589_nm": 1.76, "refractive_index_at_589_nm_by_polarisation": {"nearly perpendicular to the ab plane": 1.76, "at 5° from a": 1.77, "along b": 1.77}, "birefringence_at_long_wavelengths": 0.014, "birefringence_at_589_nm": 0.014, "abbe_number": 24, "onset_of_direct_absorption_at_1_per_μm_eV": 3.81, "onset_above_band_gap_eV": 0.05, "onset_of_direct_absorption_at_10_per_μm_eV": 3.92, "direct_absorption_at_589_nm_per_μm": 0, "efficiency_of_an_ideal_solar_cell_0.5_μm_thick_by_direct_absorption_percent": 0.2}, "structure": {"cell": {"a": 10.217, "b": 6.441, "c": 6.243, "beta": 125.93}, "sites": [["Rb", "2a", 0, 0, 0], ["Rb", "4c", 0.2407, 0.5032, 0.2496], ["Mn", "2b", 0, 0.4558, 0.5], ["O", "4c", 0.0319, 0.3008, 0.7462], ["O", "4c", 0.1657, 0.6032, 0.6125]], "relaxed_in": "r²SCAN+U (U = 1.7 eV on Mn)", "starting_structure": "a calculated one from the Open Quantum Materials Database"}, "ground_state": {"method": "r²SCAN+U", "program": "dft", "energy_above_hull_meV_per_atom": 56, "magnetic_order": "ferromagnetic", "kind_of_order_is_decided_in_this_method": false}, "notes_on_the_results": {"notes": ["Every transition is moved up by 1.41 eV, which makes the least direct gap 3.81 eV, as in HSE06. The band gap in HSE06 is 3.76 eV, and without phonons nothing is absorbed between the two.", "The transition across r²SCAN+U's least direct gap, at the zone-boundary point k = (1, 0, −0.5), is forbidden or nearly so: its Kane energy 2|p|²/m is under 0.01 eV. The first transition at that point whose mean Kane energy is 1 eV or more lies 2.62 eV higher.", "The polarisations' onsets lie close together: their spread, from where one reaches 1 per μm to where all do, is 0.07 eV.", "Up to 11 eV, the mean ε₂, smoothed by 0.1 eV, has 7 peaks, of which the lowest in energy and the most prominent are 1.4 at 4.1 eV, 2.8 at 6.8 eV, 5.4 at 7.5 eV and 5.5 at 8.5 eV.", "The remaining notes are on the crystal's structure and ground state.", "The crystal lies 56 meV per atom above another structure of this formula, one built by analogy with a form of Rb₃CrO₄, in space group Pnma.", "The magnetic order is undecided, since the lowest states are too close to rank with confidence.", "The gap depends on the order: in r²SCAN+U and on the same k-points, another state, with opposed spins and no net moment, has a gap that is 0.12 eV wider."]}, "run_times": {"this_property": ["HSE06 single point with band energies (8 atoms, 48 k-points, bands at 4 k-points, spin-polarised): 24 s on 16 vCPUs (Intel Xeon).", "r²SCAN+U single point with independent-particle optics (8 atoms, 6×6×6 k-mesh, 72 bands, k·p interpolation between the k-points, spin-polarised): 3.4 min on 4 vCPUs (Intel Xeon).", "r²SCAN+U single point with independent-particle optics (8 atoms, 6×6×6 k-mesh, 1 k-point for the optics, 19 empty bands, spin-polarised): 2.2 min on 4 vCPUs (Intel Xeon).", "Together these used 29 vCPU-minutes."]}}